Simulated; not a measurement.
{"formula": "La6AgAu3", "space_group": "P2_1/m", "property": "Mössbauer parameters", "of": {"nucleus": "197Au"}, "method": {"name": "r²SCAN", "program": "dft", "known_error": "Those of linear gold(I) were 11 to 38% too small, and those of square-planar gold(III) up to 1.9 mm/s off, most of all where the measured one is near zero."}, "notes": ["Spin–orbit coupling is left out, which can move the gradients at and beside Au. In our tests it moved some heavy elements' by next to nothing, and Bi's in Bi₂Se₃ by over half.", "The line was fitted to shifts from −1.47 to +2.45 mm/s, so one outside that range may be further off."], "structure": {"cell": {"a": 9.503, "b": 5.162, "c": 12.543, "beta": 105.79}, "sites": [["La", "2e", 0.0428, 0.25, 0.1075], ["La", "2e", 0.1443, 0.25, 0.7323], ["La", "2e", 0.3825, 0.25, 0.3661], ["La", "2e", 0.6298, 0.25, 0.8791], ["La", "2e", 0.6267, 0.25, 0.1419], ["La", "2e", 0.8086, 0.25, 0.4854], ["Ag", "2e", 0.4131, 0.25, 0.6354], ["Au", "2e", 0.0418, 0.25, 0.3573], ["Au", "2e", 0.2891, 0.25, 0.9818], ["Au", "2e", 0.8264, 0.25, 0.7351]], "relaxed_in": "r²SCAN", "starting_structure": "a calculated one from the Alexandria database"}, "values": {"sites": {"Au1": {"isomer_shift_mm_per_s": null, "quadrupole_splitting_mm_per_s": 1.17, "Vzz_1e21_V_per_m2": 10.7, "asymmetry": 0.46, "Vzz_axis": "at 21° to its shortest bond (to La)"}, "Au2": {"isomer_shift_mm_per_s": null, "quadrupole_splitting_mm_per_s": 0.89, "Vzz_1e21_V_per_m2": 8.27, "asymmetry": 0.25, "Vzz_axis": "at 15° to its shortest bond (to La)"}, "Au3": {"isomer_shift_mm_per_s": null, "quadrupole_splitting_mm_per_s": 2.49, "Vzz_1e21_V_per_m2": 23.0, "asymmetry": 0.34, "Vzz_axis": "towards a neighbouring La"}}}, "ground_state": {"method": "r²SCAN", "program": "dft", "energy_above_hull_meV_per_atom": 38, "magnetic_order": "none"}, "notes_on_the_results": {"notes": ["The parameters are for atoms at rest. Velocities are for the γ ray of 77.3 keV. The splitting has the sign of eQVzz, for the ground level's tabulated quadrupole moment Q of +547 mb (Stone, IAEA, INDC(NDS)-0833, 2021). A site's number counts its element's sites in the structure's order.", "At Au1 the isomer shift comes out as +6.70 mm/s.", "At Au2 the isomer shift comes out as +6.58 mm/s.", "At Au3 the isomer shift comes out as +7.26 mm/s.", "By Löwdin's projections in the DFT code, Au1's d orbitals hold 9.54 electrons, and dxy + dx²−y² − (dxz + dyz)/2 − dz² is +0.01, with z along the axis of Vzz; Au2's d orbitals hold 9.50 electrons, and dxy + dx²−y² − (dxz + dyz)/2 − dz² is 0.00, with z along the axis of Vzz; Au3's d orbitals hold 9.53 electrons, and dxy + dx²−y² − (dxz + dyz)/2 − dz² is +0.04, with z along the axis of Vzz. These counts move charge from anions to cations, so they compare only between sites with like neighbours, and to about 0.03 electron. A positive imbalance makes Vzz more positive, but uneven p orbitals, which aren't counted, often outweigh it.", "The isomer shift is against a source in Pt, from the density at the nucleus by a straight line that is fitted to the measured shifts of 12 sites. It misses those by nearly a fifth of their range, so the shift isn't given as a value."]}, "run_times": {"this_property": ["r²SCAN single point with electric field gradients (20 atoms, 320 k-points): 6.9 min on 16 vCPUs (Intel Xeon).", "r²SCAN single point with electric field gradients on a coarser k-mesh as a check (20 atoms, 150 k-points): 4.0 min on 4 vCPUs (Intel Xeon).", "r²SCAN single point (20 atoms, 150 k-points): 60 s on 16 vCPUs (Intel Xeon).", "Together these used 2.4 vCPU-hours."]}}